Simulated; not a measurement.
{"formula": "ZnCm2Po2O6(SO4)2", "space_group": "P-1", "property": "magnetic ordering temperature, exchange couplings and magnons", "method": {"name": "r²SCAN fit to collinear orders' energies, with a classical Monte Carlo", "program": "The DFT code and UppASD 6.0.2", "known_error": "Our tests had too few crystals with such spins to give its error."}, "notes": ["The couplings are from the energies of collinear orders, with the relaxed crystal held. 18 runs were made, in cells of up to 42 atoms. The k-meshes have 18 to 45 points.", "The Curie–Weiss temperature is much rougher than an ordering temperature, and can have the wrong sign where couplings compete.", "With the same couplings, quantum spins S would have mean-field and Curie–Weiss temperatures (S + 1)/S times as large as these classical ones.", "The remaining notes are on the crystal's structure and ground state.", "Nearly all the compounds of Cm and Po from which the hull is built are copies of like elements' compounds, so a missing competing phase is likelier than usual.", "Without spin–orbit coupling, the gap in r²SCAN of a compound of Pb, Bi or Po can be far wider than the real one, as it is in PbTe and Bi₂Te₃.", "With spin–orbit coupling a gap in r²SCAN is usually too narrow, so it needn't be nearer the real one than the gap without.", "r²SCAN can choose the wrong magnetic order, or give one to a crystal that really has none."], "caution": "Some of these results are doubtful; see the notes after them.", "structure": {"cell": {"a": 5.358, "b": 8.001, "c": 8.206, "alpha": 61.67, "beta": 73.15, "gamma": 83.68}, "sites": [["Zn", "1a", 0, 0, 0], ["Cm", "2i", 0.0632, 0.2554, 0.518], ["Po", "2i", 0.512, 0.7345, 0.1349], ["S", "2i", 0.261, 0.7485, 0.7598], ["O", "2i", 0.1596, 0.581, 0.7643], ["O", "2i", 0.1404, 0.7593, 0.9407], ["O", "2i", 0.1905, 0.9163, 0.5956], ["O", "2i", 0.262, 0.9417, 0.1502], ["O", "2i", 0.2524, 0.56, 0.3819], ["O", "2i", 0.262, 0.1914, 0.7528], ["O", "2i", 0.4543, 0.2632, 0.2664]], "relaxed_in": "r²SCAN", "starting_structure": "a guess, made by putting other elements into another crystal's structure, with its cell estimated from like compounds, by learned potentials and a fit to DFT's volumes"}, "values": {"neel_temperature_K": null}, "ground_state": {"method": "r²SCAN", "program": "dft", "energy_above_hull_meV_per_atom": 0, "magnetic_order": "antiferromagnetic"}, "notes_on_the_results": {"notes": ["Because of the f moments of Cm, none of the figures below is given as a value.", "They are fitted to E = −Σ J e·e over pairs of unit vectors, so a positive J favours parallel spins. There are 7 couplings, out to 7.7 Å, which take in those of longer bonds. Of the couplings, 1 is too small to tell from none, and taken as none. The fit has no separate term for one bond within that reach, at 6.82 Å, so its coupling is either missing or taken in by others. The fit misses the energies by 0.01 meV per spin, where those energies span 3.1 meV per spin. The spins are Cm 7.0 μB, by the orders' net moments. Spin–orbit coupling is left out, and the functional describes the f moments of Cm badly, so what follows may be far from the truth.", "The chief couplings in meV, each with the first atom's number of such neighbours and how their spins lie: Cm–Cm −3.01 (1 at 3.78 Å, opposed), +0.03 (1 at 4.37 Å, opposed), −0.04 (2 at 5.36 Å, parallel), −0.01 (1 at 5.90 Å, opposed), −0.08 (1 at 6.28 Å, opposed), −0.02 (1 at 6.82 Å, opposed).", "All of one atom's couplings add up to: Cm +3.01 meV. In such a sum each counts as positive where it favours this order. In the model, parallel spins lie 3.1 meV per spin above this order, with the structure held.", "Cooled in UppASD, the model ends in another collinear order, 0.03 meV per spin below this order. That gain is 1.7% of the cooled state's energy. In that state the Cm–Cm pairs at 5.36 Å that are parallel in this order have a mean cosine of −1.00, and the Cm–Cm pairs at 6.28 Å that are opposed in this order have a mean cosine of +1.00.", "In a classical Monte Carlo (UppASD) it is disordered even at a twenty-fifth of the 12 K of mean field, so no ordering temperature or magnons are given. Its couplings of over a twentieth of the strongest join the spins only into small groups. The Curie–Weiss temperature is −12 K for these classical spins."]}, "run_times": {"this_property": ["r²SCAN single point, 18 runs (spin-polarised): from 26 s (21 atoms, 45 k-points) to 93 s (42 atoms, 18 k-points) on 16 vCPUs, summing to 15 min.", "UppASD, classical Heisenberg Monte Carlo temperature scan with the model's ground state (2 spins and 7 couplings per cell, supercells of some thousands of spins): 11 s on 16 vCPUs (AMD EPYC).", "Together these used 4.1 vCPU-hours."]}}